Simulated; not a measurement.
{"formula": "Cu3VO4", "space_group": "I-42m", "property": "band gap", "method": {"name": "HSE06, without phonons or spin–orbit coupling, but for the values that name the coupling", "program": "dft", "known_error": "In our tests on nine compounds of Cu with an early transition metal, HSE06 was usually too wide, by 0.3 eV on average, and in two such oxides of Ag it was within 0.25."}, "notes": ["HSE06's band edges were sought on its k-mesh, at points where the ground state's bands lie at or near their edges, and where its own levels pointed to a narrower gap. So a place that symmetry doesn't fix is usually taken from those bands, and is only rough.", "Coordinates of k are in the reciprocal axes of the conventional cell.", "The remaining notes are on the crystal's structure and ground state.", "A real form can lie above another if it is made at high pressure or temperature. DFT can also misrank two forms, as r²SCAN puts rutile above anatase, and hcp Co above bcc.", "r²SCAN binds monovalent Cu in oxides too weakly against divalent Cu and the metal, by about 0.1 eV for each Cu atom in our test against measurement. So it makes Cu₂O unstable against CuO and Cu, though the real one is stable."], "caution": "The crystal's structure or ground state is in some doubt; see the notes after the results.", "structure": {"cell": {"a": 4.534, "c": 8.929}, "sites": [["Cu", "2a", 0, 0, 0], ["Cu", "4d", 0, 0.5, 0.25], ["V", "2b", 0, 0, 0.5], ["O", "8i", 0.2242, 0.2242, 0.3866]], "relaxed_in": "r²SCAN", "starting_structure": "a calculated one from the Materials Project"}, "values": {"band_gap_eV": 1.81, "gap_type": "indirect", "valence_top_at": "near k = (0.42, 0, 0)", "conduction_bottom_at": "Γ", "least_direct_gap_eV": 2.0, "least_direct_gap_at": "Γ", "band_gap_with_spin_orbit_eV": 1.8}, "measured": ["The measured optical gap is about 1.17 eV, at an unstated temperature, by diffuse reflectance, on a powder, taken here to be of the form with space group I-42m (Sahoo et al., Journal of Materials Chemistry A, 2015).", "A measured optical gap includes the effect of vibrations, which usually narrow it, by as much as 1 eV in the widest gaps. The exciton's binding lowers it too, and only some calculations include that. It can lie above a calculated one where the gap is indirect or forbidden, or where it is read from a Tauc plot, which depends on the kind of transition that is assumed."], "ground_state": {"method": "r²SCAN", "program": "dft", "energy_above_hull_meV_per_atom": 53, "band_gap_eV": 0.43, "magnetic_order": "none"}, "notes_on_the_results": {"notes": ["The gap with spin–orbit coupling is HSE06's, less the 0.01 eV that the coupling takes from the gap in r²SCAN on this structure.", "The remaining notes are on the crystal's structure and ground state.", "Another structure of this formula, one built by analogy with a form of Ag₃VO₄, in space group C2/c, lies 24 meV per atom below the crystal."]}, "run_times": {"this_property": ["HSE06 single point with band energies (8 atoms, 147 k-points, bands at 3 k-points): 62 s on 16 vCPUs (AMD EPYC).", "r²SCAN+SOC single point with band energies (8 atoms, 147 k-points, with a search for the band edges): 33 s on 16 vCPUs (AMD EPYC).", "Together these used 25 vCPU-minutes.", "Of these, the runs added for a study of the band edges with spin–orbit coupling used 8.8 vCPU-minutes."]}}